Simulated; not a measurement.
{"formula": "Sr2MgMoN4", "space_group": "Pmmn", "property": "elastic stiffness", "method": {"name": "r²SCAN, from the stresses under strains of about 1% with the atoms relaxed, at 0 K", "program": "dft", "known_error": "In our tests of r²SCAN on semiconductors and insulators without moments, the bulk modulus was typically 6% from the measured one (167 crystals), and the shear modulus 4%, mostly too high (57)."}, "notes": ["The constants are the independent ones, in Voigt's notation, with x along a and y in the plane of a and b.", "The remaining notes are on the crystal's structure and ground state.", "The gap in r²SCAN is typically 20 to 30% too narrow, by our tests."], "values": {"bulk_modulus_GPa": null, "shear_modulus_GPa": null, "young_modulus_GPa": null, "poisson_ratio": null, "elastically_stable": false, "elastic_constants_GPa": {"C11": 184, "C12": 43.9, "C13": 46.4, "C22": 167, "C23": 75.8, "C33": 186, "C44": -32.6, "C55": 28.8, "C66": 58.6}, "density_g_per_cm3": 4.52}, "structure": {"origin_choice": 2, "cell": {"a": 5.918, "b": 7.101, "c": 6.148}, "sites": [["Sr", "4e", 0.25, 0.0017, 0.2366], ["Mg", "2a", 0.25, 0.25, 0.7862], ["Mo", "2b", 0.25, 0.75, 0.798], ["N", "4e", 0.25, 0.5228, 0.6441], ["N", "4f", 0.5048, 0.25, 0.0144]], "relaxed_in": "r²SCAN", "starting_structure": "a calculated one from the Alexandria database"}, "ground_state": {"method": "r²SCAN", "program": "dft", "energy_above_hull_meV_per_atom": 40, "magnetic_order": "none"}, "notes_on_the_results": {"notes": ["The crystal is mechanically unstable, and has no moduli: the strain ε₄ lowers its energy.", "The remaining notes are on the crystal's structure and ground state.", "The crystal's relaxation began in space group Pmn2_1 with 16 atoms in the primitive cell, and ended within 0.03 Å of the higher symmetry of space group Pmmn."]}, "run_times": {"this_property": ["r²SCAN relaxation in a fixed cell for the elastic constants, 7 runs (16 atoms, 72 k-points): from 7 s (1 step) to 21 s (5 steps) on 16 vCPUs (AMD EPYC), summing to 1.9 min."]}}